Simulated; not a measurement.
{"formula": "CaBiO3", "space_group": "P2_1/c", "property": "effective masses", "method": {"name": "r²SCAN without spin–orbit coupling or phonons, as the bare bands' conductivity masses, averaged over each edge's carriers at 300 K", "program": "The DFT code and BoltzTraP2 26.3.1", "known_error": "In our tests against HSE06 with spin–orbit coupling, r²SCAN's mean masses were 8% off for the electrons of 12 semiconductors and 13% off for the holes of nine, which were mostly too light."}, "notes": ["A carrier's mass is the harmonic mean over directions.", "The distance to the next band is the least at one k-point, among the states within 0.1 eV of the edge.", "Spin–orbit coupling on its heavy atoms can change the masses markedly.", "Values are capped at 50 mₑ. A heavier mass is only rough, and the interpolation's noise can make it far too light.", "Coordinates of k are in the reciprocal axes of the conventional cell.", "The remaining notes are on the crystal's structure and ground state.", "With spin–orbit coupling a gap in r²SCAN is usually too narrow, so it needn't be nearer the real one than the gap without."], "values": {"electron_mass_mₑ": 0.62, "electron_masses_by_direction_mₑ": {"at 14° from the normal to the bc plane": 0.42, "along b": 0.6, "at 14° from c": 1.3}, "electron_density_of_states_mass_mₑ": 0.85, "effective_density_of_conduction_states_at_300_K_per_cm3": 2e+19, "conduction_bottom_at": "zone-boundary point k = (0.5, 0, 0)", "distance_to_the_next_conduction_band_eV": 0.0, "hole_mass_mₑ": 1.3, "hole_masses_by_direction_mₑ": {"along b": 0.69, "along a": 1.1, "normal to the ab plane": "over 50"}, "hole_density_of_states_mass_mₑ": 4.0, "effective_density_of_valence_states_at_300_K_per_cm3": 2e+20, "valence_top_at": "zone-boundary point k = (0.5, 0.5, 0)", "distance_to_the_next_valence_band_eV": 0.0}, "structure": {"cell": {"a": 5.744, "b": 6.015, "c": 10.08, "beta": 124.4}, "sites": [["Ca", "4e", 0.2279, 0.0565, 0.7443], ["Bi", "2a", 0, 0, 0], ["Bi", "2d", 0.5, 0, 0.5], ["O", "4e", 0.1396, 0.1805, 0.4396], ["O", "4e", 0.2457, 0.7087, 0.4212], ["O", "4e", 0.397, 0.0693, 0.265]], "relaxed_in": "r²SCAN", "starting_structure": "a calculated one from the Materials Project"}, "ground_state": {"method": "r²SCAN", "program": "dft", "energy_above_hull_meV_per_atom": 20, "magnetic_order": "none"}, "notes_on_the_results": {"notes": ["Holes, whose edge lies at the zone-boundary point k = (0.5, 0.5, 0): 0.69 mₑ along b, 1.09 along a and 73 normal to the ab plane, with a harmonic mean of 1.27. Their density-of-states mass, with all bands and valleys, is 3.99 mₑ. Two bands meet at the edge.", "The remaining notes are on the crystal's structure and ground state.", "The crystal lies 20 meV per atom above another structure of this formula, one from OQMD in space group R3.", "At its size, the gap in r²SCAN is typically 20 to 40% too narrow, by our tests, and can be under half the real one."]}, "run_times": {"this_property": ["r²SCAN single point with band energies, 6 runs (20 atoms, 36 k-points): from 10 s (bands at 63 k-points) to 21 s (bands at 256 k-points) on 16 vCPUs (AMD EPYC), summing to 96 s.", "r²SCAN single point with band energies (20 atoms, 36 k-points, bands at 1 k-point): 7 s on 4 vCPUs (AMD EPYC).", "BoltzTraP2, band interpolation and Boltzmann transport (20 atoms, 4 bands, 744 irreducible k-points): 30 s on 4 vCPUs (AMD EPYC).", "Together these used 28 vCPU-minutes."]}}